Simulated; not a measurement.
{"formula": "NaBrO3", "space_group": "P2_13", "property": "relaxed structure and ground state", "method": {"name": "AM05", "program": "VASP 6.6.1", "in_general": "The crystal is relaxed with density functional theory in VASP, a plane-wave PAW code, using AM05, a GGA functional, with spin. DFT starts from a learned potential's guess (PET-MAD or PET-OMat) where that lies near the starting structure, and from the starting structure too where the guess goes far. A few collinear magnetic orders are tried wherever a moment survives, and the relaxation keeps the starting symmetry unless such an order lowers it. All this is at 0 K, for perfectly ordered crystals, without zero-point energy, spin–orbit coupling, a Hubbard U or long-range dispersion forces. VASP gives the energies, forces and stresses, and our own optimiser moves the atoms and the cell, with the stress corrected for the finite cutoff."}, "structure": {"cell": {"a": 6.789}, "sites": [["Na", "4a", 0.0769, 0.0769, 0.0769], ["Br", "4a", 0.4061, 0.4061, 0.4061], ["O", "12b", 0.0076, 0.2127, 0.4034]], "relaxed_in": "AM05", "starting_structure": "a measured one from the Crystallography Open Database", "before_relaxation": {"space_group": "P2_13", "cell": {"a": 6.707}, "sites": [["Na", "4a", 0.0775, 0.0775, 0.0775], ["Br", "4a", 0.4067, 0.4067, 0.4067], ["O", "12b", 0.0085, 0.2118, 0.4036]]}}, "values": {"volume_Å3_per_atom": 15.64, "density_g_per_cm3": 3.2, "band_gap_eV": 4.66, "least_direct_gap_eV": 4.66, "magnetic_order": "none"}, "measured": ["Measured at an unlisted temperature: a = 6.707 Å (Abrahams and Bernstein, Acta Crystallographica B 33, 3601, 1977; COD 2106225). The relaxed volume is 3.7% larger. In the measured cell, the relaxed fractional coordinates put every atom within 0.01 Å of its measured place."], "notes_on_the_results": {"notes": ["Relaxed NaBrO₃: space group P2_13, 20 atoms in the primitive cell, 15.64 Å³ per atom, 3.20 g/cm³", "Neighbours: Na has 6 O (3 at 2.45 and 3 at 2.54 Å) [NaO₆ octahedron, angles 81 to 106°]. Br has 3 O at 1.67 Å [BrO₃ trigonal pyramid]. O has 1 Br at 1.67 Å and 2 Na at 2.45 and 2.54 Å.", "Elemental O couldn't be calculated in AM05, so there is no formation energy.", "Magnetism: no moments survive from a start with parallel spins.", "Band gap (AM05): 4.66 eV, direct, at a point near k = (0.4, 0, 0). The valence bands are as high at a point near k = (0.4, 0, 0.13), to within 0.01 eV. Here k is in the reciprocal axes of the conventional cell."]}, "run_times": {"this_calculation": ["VASP, AM05 single point, 2 runs (20 atoms): 20 s (3×3×3 k-mesh, spin-polarised, light settings) and 41 s (54 k-points) on 32 vCPUs.", "The learned potential PET-OMat, finite-difference Hessian to precondition DFT's relaxation (20 atoms): 8 s on 4 vCPUs (AMD EPYC).", "VASP, AM05 relaxation (20 atoms, 3×3×3 k-mesh, 4 steps): 1.9 min on 32 vCPUs (AMD EPYC).", "VASP, AM05 single point with band energies (20 atoms, 32 k-points, bands at 63 k-points): 99 s on 32 vCPUs (AMD EPYC).", "Together these used 2.4 vCPU-hours."]}}